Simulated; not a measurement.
{"formula": "Ti3Fe5", "space_group": "P4/mmm", "property": "electric field gradients and quadrupole couplings", "method": {"name": "r²SCAN", "program": "dft", "known_error": "In our tests on 74 crystals, none a known magnet or with a U, 83 quadrupole couplings lay typically 10% from the measured ones, but small ones can be far off, and in four salts with nearly degenerate d orbitals Fe's Mössbauer splittings were mostly 1.6 to 3 times too large."}, "notes": ["The gradients are for atoms at rest. Vzz is the tensor's principal value of largest size. A coupling is the size of eQVzz/h, for the isotope's tabulated quadrupole moment Q (Stone, IAEA, INDC(NDS)-0833, 2021). A site's number counts its element's sites in the structure's order.", "The gradients are those of the magnetic state, whose order, uneven filling of the orbitals or slight distortion can give a site a gradient or an asymmetry that the structure's symmetry forbids. Where it makes a site's atoms differ, the largest is given. An NQR line leaves out the hyperfine field of that order, which would split it.", "The remaining notes are on the crystal's structure and ground state.", "r²SCAN puts the magnetic metals Cr, Fe and Co too low in energy beside many of their compounds, so one that has been made can seem unstable, most of all where that element is among its competing phases.", "r²SCAN can give a metal moments that are too large, or that the real one lacks, and can choose the wrong order."], "caution": "Some of these results are doubtful; see the notes after them.", "structure": {"cell": {"a": 2.991, "c": 11.766}, "sites": [["Ti", "1a", 0, 0, 0], ["Ti", "2h", 0.5, 0.5, 0.3751], ["Fe", "1b", 0, 0, 0.5], ["Fe", "2g", 0, 0, 0.2421], ["Fe", "2h", 0.5, 0.5, 0.1301]], "relaxed_in": "r²SCAN", "starting_structure": "a calculated one from the Alexandria database"}, "values": {"sites": {"Ti1": {"Vzz_1e21_V_per_m2": -0.49, "asymmetry": 0.0, "Vzz_axis": "along c (towards a neighbouring Fe)", "isotope": "49Ti", "quadrupole_coupling_size_MHz": 2.9, "highest_NQR_line_MHz": 0.621}, "Ti2": {"Vzz_1e21_V_per_m2": -0.44, "asymmetry": 0.0, "Vzz_axis": "along c (towards a neighbouring Fe)", "isotope": "49Ti", "quadrupole_coupling_size_MHz": 2.65, "highest_NQR_line_MHz": 0.567}, "Fe1": {"Vzz_1e21_V_per_m2": 0.2, "asymmetry": 0.0}, "Fe2": {"Vzz_1e21_V_per_m2": -0.18, "asymmetry": 0.0}, "Fe3": {"Vzz_1e21_V_per_m2": 0.15, "asymmetry": 0.0}}}, "ground_state": {"method": "r²SCAN", "program": "dft", "energy_above_hull_meV_per_atom": 76, "magnetic_order": "ferrimagnetic"}, "notes_on_the_results": {"notes": ["At Fe1, Fe2 and Fe3, a coarser mesh of k-points may change the gradient by up to a quarter, or by 0.04 × 10²¹ V/m² where it is small."]}, "run_times": {"this_property": ["r²SCAN single point with electric field gradients, 2 runs (8 atoms, spin-polarised): 86 s (1,800 k-points) and 1.7 min (3,610 k-points) on 16 vCPUs."]}}